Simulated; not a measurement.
{"formula": "BaWO4", "space_group": "P2_1/c", "property": "point defect", "of": {"defect": "interstitial H"}, "method": {"name": "r²SCAN supercell at one k-point, searched from several starting structures in PBEsol, corrected for its size, and set against HSE06's band edges", "program": "VASP 6.6.1, with our DFT code for the band edges and the permittivity, and pydefect 0.10.1 for the correction", "known_error": "This sort of defect wasn't checked systematically, but donors' levels deeper than 0.1 eV were 0.4 eV from measured ones on average, and anion vacancies' 0.6 eV; formation energies were 0.5 eV off for Schottky and Frenkel pairs, nearly all in halides, and a like calculation of neutral oxygen vacancies was 0.8 eV off."}, "notes": ["Charges from +1 to −1 were calculated, in a supercell of 96 atoms whose images lie 10.4 Å apart. There, at one mean-value k-point, away from Γ, VASP relaxed eleven defect structures with PBEsol, and then, with r²SCAN, the best at each charge that the defect held. A relaxation stops, often at its first step in the second functional, once it is predicted to gain under 4 meV more in the first or 8 meV in the second, and that gain is counted. One that runs out of steps may have up to 50 meV left. The size correction (after Kumagai and Oba) uses a static permittivity of 13.5 to 18.4 by axis.", "Only its likeliest places were calculated, so a lower one may have been missed. Only the nearest neighbours are listed, so longer bonds may be left out. In such a compound of W, HSE06's gap may be too wide as well as too narrow, and the levels' depths err with it. The edges' error also passes into the formation energies of charged states, and of those with a shallow or localised carrier.", "The remaining notes are on the crystal's structure and ground state.", "A real form can lie above another if it is made at high pressure or temperature. DFT can also misrank two forms, as r²SCAN puts rutile above anatase, and hcp Co above bcc.", "In a wide-gap oxide of Ti, V, Nb, Ta, Mo or W, the gap in r²SCAN is typically 0 to 15% below the measured edge of absorption, by our tests."], "caution": "Some of these results are doubtful; see the notes after them.", "structure": {"cell": {"a": 7.513, "b": 7.168, "c": 14.758, "beta": 116.23}, "sites": [["Ba", "4e", -0.0002, 0.1539, 0.1574], ["Ba", "4e", 0.4969, 0.5633, 0.8536], ["W", "4e", 0.0112, 0.1563, 0.4186], ["W", "4e", 0.4269, 0.5546, 0.5838], ["O", "4e", 0.1237, 0.0736, 0.5746], ["O", "4e", 0.1437, 0.7515, 0.7056], ["O", "4e", 0.1606, 0.1358, 0.974], ["O", "4e", 0.1779, 0.0232, 0.3875], ["O", "4e", 0.2235, 0.7264, 0.5465], ["O", "4e", 0.3797, 0.0856, 0.1718], ["O", "4e", 0.374, 0.1885, 0.83], ["O", "4e", 0.4223, 0.635, 0.4464]], "relaxed_in": "r²SCAN", "starting_structure": "a calculated one from the Materials Project"}, "values": {"host_band_gap_eV": 5.13, "stable_charges": [1, 0, -1], "transition_levels": [{"charges": "+1/0", "above_valence_band_eV": 3.75, "below_conduction_band_eV": 1.39, "kind": "electron localised at the defect"}, {"charges": "0/-1", "above_valence_band_eV": null, "below_conduction_band_eV": null}], "formation_energy_with_fermi_level_at_valence_band_top_eV": {"+1": -2.28, "0": 1.47, "-1": 5.98}, "formation_energy_with_fermi_level_in_mid_gap_eV": 0.29, "growth_for_these_energies": {"favours_the_defect": "most", "chemical_potentials_from_elements_at_0_K_eV": {"H": -0.71}, "in_equilibrium_with": ["H₂ gas at 1000 K and 1 bar"]}, "unpaired_electrons": {"+1": 0, "0": 1, "-1": 0}, "capture_of_a_carrier": {"charge_before": 0, "captures": "hole", "zero_phonon_line_eV": 3.75, "relaxation_energy_eV": 0.89, "mean_phonon_energy_meV": 90, "huang_rhys_factor": null, "classical_barrier_to_nonradiative_capture_eV": 2.27, "emission_peak_if_radiative_eV": 2.85, "emission_width_at_300_K_eV": 0.69}}, "ground_state": {"method": "r²SCAN", "program": "our DFT code", "energy_above_hull_meV_per_atom": 35, "magnetic_order": "none"}, "notes_on_the_results": {"notes": ["Aligned by the mean electrostatic potential, HSE06's valence-band top lies 0.71 eV below r²SCAN's, and its conduction-band bottom 0.41 eV above r²SCAN's, whose gap is 4.02 eV with the supercell's settings. These values leave out spin–orbit coupling, which narrows the ground state's gap by 0.06 eV. Unless it is said below, a deep level stays put while those edges move, so its depth changes by that edge's shift.", "At the level (+1/0) the electron is localised on a single W (one with 6 O neighbours). Its energy is taken from the orbital that it fills, in the distorted cell with that orbital empty, since r²SCAN would spread it out, and moves with the conduction-band bottom from r²SCAN to HSE06. The level (0/−1) isn't settled, since if the localised electron comes out too deep, it comes out too near the conduction band. The crossing (+1/−1) doesn't depend on that, and lies 4.13 eV above the valence-band top.", "At a charge of +1, it has 1 O at 1.03 Å. At a charge of −1, it has 1 W at 1.77 Å, 1 O at 2.15 Å and 2 Ba at 2.55 to 2.59 Å, and one O atom has moved 0.8 Å away from it. At a charge of 0 the defect has the localised electron. 67% of its orbital is on one W, with 10% on one O nearby. The W's 6 bonds to O, of 1.80 to 2.13 Å, change by between −0.09 and +0.19 Å. Another bond of 1.03 Å, between one H and one O, lengthens by 0.63 Å. Farther out, one H at 2.67 Å moves most, by 0.54 Å.", "At a charge of 0 the defect can capture a hole from the valence-band top, which frees 3.75 eV. The atoms then move, by 3.5 amu^½ Å in mass-weighted distance, and give 0.89 eV to phonons, so the emission peaks at 2.85 eV. Of that relaxation, 0.31 eV is the correction for the cell's size, mostly for the ions' polarisation beyond it. The motion and its forces are only those within the cell. By the forces that set off that motion, the phonons' mean energy is 90 meV, and so the Huang–Rhys factor is 9.9. That makes the band 0.67 eV wide at half its height in the cold, and 0.69 eV at 300 K. The two states' parabolas cross 2.3 eV up, which is the classical barrier to capture without light. Any error in HSE06's gap passes into these energies. Stiff modes rule the phonons' mean energy, and far softer ones the atoms' motion, so that Huang–Rhys factor can't be trusted. The hole is taken from its band's edge, though by this method it first traps itself in this crystal, by 0.72 eV, which would lower the zero-phonon line by as much. In our tests in GaN, this method's emission peaks were 0.15 to 0.9 eV too low.", "By this method an electron also traps itself in the perfect crystal, by 0.61 eV, so no more than the rest of its depth binds it to the defect.", "These numbers aren't settled, and are only for information. Counted from the valence-band top, the runs put the level (0/−1) at 4.51 eV.", "H₂ is taken as no richer than at 1000 K and 1 bar, and all else is at 0 K. Steam and hydrogen's other gaseous compounds are counted only as solids at 0 K, so in a crystal that hydrogen reduces easily the true formation energy is higher. With the Fermi level less than 2.28 eV above the valence-band top its energy is below zero, so it would form until it had pushed the Fermi level back.", "The remaining notes are on the crystal's structure and ground state.", "The crystal lies 35 meV per atom above another structure of this formula, one from the Materials Project in space group I4_1/a."]}, "run_times": {"this_property": ["Our DFT code, r²SCAN single point (48 atoms, 18 k-points): 12 s on 16 vCPUs (AMD EPYC).", "Our DFT code, HSE06 single point with band energies (48 atoms, 8 k-points, bands at 1 k-point): 2.3 min on 32 vCPUs (AMD EPYC).", "Our DFT code, r²SCAN single point with band energies (48 atoms, 32 k-points, bands at 4 k-points): 16 s on 16 vCPUs (AMD EPYC).", "Our DFT code, r²SCAN DFPT Γ-point phonons, permittivity and Born charges with their ground state (48 atoms, 18 k-points, further k-points of its own for the field's response): 4.6 min on 16 vCPUs (AMD EPYC).", "pydefect, finite-size charge corrections, 19 runs: 2 to 5 s each on 4 vCPUs, summing to 57 s.", "Its runs, timed or not, include those on the perfect crystal, and any on an element, but not those behind its hull of competing phases."]}}